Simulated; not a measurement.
{"formula": "MnCo3", "space_group": "Pmmn", "property": "optical response and colour of a metal", "method": {"name": "r²SCAN", "program": "dft", "known_error": "In our tests on 21 metals, its reflectance near 633 nm missed the measured one by 4 percentage points in the median, but by 19 to 28 in copper, TiN and AuAl₂, and in an earlier test by 38 in VN."}, "notes": ["The spectrum is that of independent particles, without local fields or spin–orbit coupling. The free electrons' damping isn't calculated, but taken as 0.1 eV. The transitions between bands are smeared by 0.1 eV, and their lifetimes, which would smooth peaks and dips, are left out.", "A reflectance is a flat surface's at normal incidence, and the colour is that of its mirror reflection in daylight. They and ε are means over polarisations. The film is free-standing and has that mean ε, and the sunlight is AM1.5G. The sphere is far smaller than the wavelength, and a value for a range is a mean over photon energy.", "These are the figures of the magnetic order that is given, and can change much with that order. The plasma energy and colour can be far off if the moments are false.", "The lowest plasmon is taken as the first energy at which ε₁ rises through zero with an ε₂ under 2, or under 5 if that zero is sharp. The strongest peak of energy loss can lie far higher. Over 8 eV ε₁ often grazes zero, so the plasmon can be many eV wide, and another zero could have counted. Its energy hasn't been tested against measurement.", "The remaining notes are on the crystal's structure and ground state.", "r²SCAN puts the magnetic metals Cr, Fe and Co too low in energy beside many of their compounds, so one that has been made can seem unstable, most of all where that element is among its competing phases.", "r²SCAN can give a metal moments that are too large, or that the real one lacks, and can choose the wrong order."], "caution": "The crystal's structure or ground state is in some doubt; see the notes after the results.", "values": {"unscreened_plasma_energy_of_free_electrons_eV": 5.46, "least_unscreened_plasma_energy_over_polarisations_eV": 4.97, "polarisation_of_plasmon_and_onset": "along b", "lowest_plasmon_eV": 10.27, "interband_onset_eV": null, "reflectance_percent": {"450 nm": 59, "550 nm": 61, "633 nm": 61, "650 nm": 62}, "permittivity_at_633_nm": {"ε1": -5.1, "ε2": 25}, "interband_ε2": {"0.5 eV": 86, "0.75 eV": 44, "1 eV": 32, "1.25 eV": 30, "1.5 eV": 28, "2 eV": 24, "3 eV": 16, "5 eV": 7.0}, "plasmonic_quality_−ε1/ε2_at_633_nm": 0.2, "colour_CIELAB": {"L*": 82, "a*": -1, "b*": 2, "C*": 2}, "sunlight_absorbed_by_an_opaque_piece_percent": 35, "daylight_through_a_10_nm_film_percent": 18, "width_of_hyperbolic_range_eV": 0.0, "absorption_of_a_small_sphere_in_water_um2_per_um3": {"400 to 700 nm": 13, "700 to 1350 nm": 4.6}, "mean_interband_ε2_from_800_to_2500_nm": 40}, "structure": {"origin_choice": 2, "cell": {"a": 4.146, "b": 4.825, "c": 4.653}, "sites": [["Mn", "2a", 0.25, 0.25, 0.1247], ["Co", "2b", 0.25, 0.75, 0.1571], ["Co", "4e", 0.25, -0.011, 0.6332]], "relaxed_in": "r²SCAN", "starting_structure": "a calculated one from the Alexandria database"}, "ground_state": {"method": "r²SCAN", "program": "dft", "energy_above_hull_meV_per_atom": 181, "magnetic_order": "ferromagnetic"}, "notes_on_the_results": {"notes": ["The free electrons' plasma energy is 5.46 eV (5.0 along a, 5.8 along b and 5.6 along c). The plasmon is given for light polarised along b, where the crystal conducts best. With the transitions between bands, the lowest plasmon lies at 10.27 eV, where that polarisation's ε₁ rises through zero and ε₂, with the free electrons' part, is 1.9. By axis, the lowest plasmons are: none under 8 eV (a zero at 1.55 eV is too damped) along a, none under 8 eV along b and 7.38 eV along c.", "Up to 8 eV, the mean ε₂ of the transitions between bands has a local peak of 4.5 at 7.7 eV. For light polarised along b, the ε₂ of the transitions between bands is already over 1 at 0.3 eV, the lowest energy that is looked at, so no onset is given. A clear window, in which it stays under 1 just above the plasmon, is looked for only where the plasmon lies under 5 eV.", "At 633 nm, depending on the polarisation, it reflects 60% along a, 59% along b and 64% along c, a contrast of 5 points.", "The absorption of a small sphere of it in water has no strong, clear peak between 0.5 and 5 eV, but rises to 75 μm² per μm³ by 5 eV. The sphere's plasmon needs ε₁ near −3.5 and a small ε₂.", "From 7.39 eV to 7.70 eV, ε₁ is negative for one polarisation and positive for another, and that is the widest of several such stretches. But to count as hyperbolic it has to be larger in size than ε₂ in both, and no such range is 0.05 eV wide. Within that stretch it comes nearest at 7.44 eV, where ε is 0.15 + 2.8i along a, −0.42 + 2.9i along b and 0.39 + 2.7i along c.", "The remaining notes are on the crystal's structure and ground state.", "Another structure of this formula, one from the Materials Project in space group Pm-3m, lies 39 meV per atom below the crystal."]}, "run_times": {"this_property": ["r²SCAN single point with independent-particle optics (8 atoms, 972 k-points, 71 empty bands, spin-polarised): 17 min on 16 vCPUs (AMD EPYC)."]}}